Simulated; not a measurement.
{"formula": "La3SbS6", "space_group": "Cmc2_1", "property": "surface energy and band edges", "of": {"face": "(1 1 0)", "terminations": ["S, with Sb at 0.48 Å beneath it as cut", "La, with S at 0.21 Å and S at 0.62 Å beneath it as cut"]}, "method": {"name": "r²SCAN+rVV10 on a slab", "program": "dft"}, "notes": ["The cut breaks 11.2 La–S (2.82 to 3.18 Å) and 1.6 Sb–S (2.48 Å) bonds per nm², for the two new faces together.", "The slab's two sides differ, so its energy and stress are their means, and any pair of numbers is in the order of the terminations.", "The slab is bare and stoichiometric. A learned potential (PET-OMat) chose its cut and starting positions, from which r²SCAN+rVV10 relaxed it, with its middle held.", "The values leave out spin–orbit coupling.", "The remaining notes are on the crystal's structure and ground state.", "The gap in r²SCAN+rVV10 is typically 20 to 30% too narrow, by our tests."], "caution": "Some of these results are doubtful; see the notes after them.", "structure": {"cell": {"a": 11.065, "b": 13.846, "c": 7.078}, "sites": [["La", "4a", 0, 0.0998, 0], ["La", "8b", 0.186, 0.3979, 0.0814], ["Sb", "4a", 0, 0.326, 0.6091], ["S", "4a", 0, 0.2699, 0.2306], ["S", "4a", 0, 0.4849, 0.8358], ["S", "8b", 0.162, 0.2412, 0.7846], ["S", "8b", 0.1638, 0.024, 0.2892]], "relaxed_in": "r²SCAN+rVV10", "starting_structure": "a calculated one from the Alexandria database", "slab": {"atoms": 40, "thickness_A": 17.3, "surface_cell": {"a": 7.08, "b": 8.86, "gamma": 90.0}}}, "values": {"mean_surface_energy_J_per_m2": null, "ionisation_energy_eV": null, "electron_affinity_eV": null}, "ground_state": {"method": "r²SCAN+rVV10", "program": "dft", "energy_above_hull_meV_per_atom": 49, "magnetic_order": "none"}, "notes_on_the_results": {"notes": ["More than 3.5 Å below the face, neighbouring atoms move 0.5 Å against each other as the slab relaxes, so it may no longer be a piece of this crystal. So its figures are unreliable, and none is given as a value."], "on_the_method": {"known_error": "None applies, since it gives no value."}}, "run_times": {"this_property": ["The learned potential PET-OMat, first guess at the structure, which DFT may not use (20 atoms): 9 s on 4 vCPUs (AMD EPYC).", "The learned potential PET-OMat, screening and relaxations of candidate slabs, 5 runs (at most 128 atoms): from 61 s (1 face) to 10 min (13 faces) on 16 vCPUs (AMD EPYC), summing to 20 min.", "r²SCAN+rVV10 single point, 15 runs: from 11 s (20 atoms, 60 k-points) to 7.6 min (100 atoms, 25 k-points, cell with vacuum) on 16 vCPUs (AMD EPYC), summing to 25 min.", "r²SCAN+rVV10 single point, 4 runs (20 atoms): from 18 s (3×3×3 k-mesh) to 38 s (28 k-points) on 4 vCPUs (AMD EPYC), summing to 2.0 min.", "r²SCAN+rVV10 single point (200 atoms, 15 k-points, cell with vacuum): 22 min on 32 vCPUs (Intel Xeon).", "r²SCAN+rVV10 relaxation in a fixed cell, 4 runs (cell with vacuum): from 27 s (40 atoms, 6 k-points, 6 steps) to 3.8 min (60 atoms, 8 k-points, 7 steps) on 16 vCPUs (AMD EPYC), summing to 6.0 min.", "r²SCAN+rVV10 single point with band energies (60 atoms, 12 k-points, bands at 14 k-points, cell with vacuum): 96 s on 16 vCPUs (AMD EPYC).", "r²SCAN+rVV10 single point with band energies, 2 runs (20 atoms, bands at 1 k-point): 15 s (16 k-points) and 19 s (3×3×3 k-mesh) on 4 vCPUs (AMD EPYC).", "HSE06 single point with band energies (20 atoms, 16 k-points, bands at 4 k-points): 1.9 min on 16 vCPUs (Intel Xeon).", "HSE06 single point (40 atoms, 6 k-points, cell with vacuum): 2.2 min on 16 vCPUs (AMD EPYC).", "Together these used 27 vCPU-hours.", "These runs were for 7 cuts of its faces together."]}}